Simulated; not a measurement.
{"formula": "Y2AuSe", "space_group": "Cmcm", "property": "electric field gradients and quadrupole couplings", "method": {"name": "r²SCAN", "program": "dft", "known_error": "These runs use's own PAW data, which differ from the ground state's."}, "notes": ["The gradients are for atoms at rest. Vzz is the tensor's principal value of largest size. A coupling is the size of eQVzz/h, for the isotope's tabulated quadrupole moment Q (Stone, IAEA, INDC(NDS)-0833, 2021). A site's number counts its element's sites in the structure's order.", "Spin–orbit coupling is left out, which can move the gradients at and beside Au. In our tests it moved some heavy elements' by next to nothing, and Bi's in Bi₂Se₃ by over half."], "caution": "Some of these results are doubtful; see the notes after them.", "values": {"sites": {"Y1": {"Vzz_1e21_V_per_m2": 3.59, "asymmetry": 0.19}, "Y2": {"Vzz_1e21_V_per_m2": -5.12, "asymmetry": 0.11}, "Au": {"Vzz_1e21_V_per_m2": -25.6, "asymmetry": 0.62, "Vzz_axis": "along b (towards a neighbouring Y)", "isotope": "197Au", "quadrupole_coupling_size_MHz": 339, "highest_NQR_line_MHz": 180}, "Se": {"Vzz_1e21_V_per_m2": 3.48, "asymmetry": 0.37}}}, "structure": {"cell": {"a": 3.947, "b": 22.831, "c": 4.288}, "sites": [["Y", "4c", 0, 0.0657, 0.25], ["Y", "4c", 0, 0.3204, 0.25], ["Au", "4c", 0, 0.4542, 0.25], ["Se", "4c", 0, 0.1929, 0.25]], "relaxed_in": "r²SCAN", "starting_structure": "a calculated one from the Alexandria database"}, "ground_state": {"method": "r²SCAN", "program": "dft", "energy_above_hull_meV_per_atom": 4, "magnetic_order": "none"}, "notes_on_the_results": {"notes": ["By Löwdin's projections in the DFT code, Au's d orbitals hold 9.55 electrons, and dxy + dx²−y² − (dxz + dyz)/2 − dz² is +0.01, with z along the axis of Vzz. These counts move charge from anions to cations, so they compare only between sites with like neighbours, and to about 0.03 electron. A positive imbalance makes Vzz more positive, but uneven p orbitals, which aren't counted, often outweigh it.", "The gradient at Au is less sure than the known error says. Those of linear gold(I) were 11 to 38% too small, and those of square-planar gold(III) up to 1.9 mm/s off, most of all where the measured one is near zero.", "At Y1, Y2 and Se, a coarser mesh of k-points may change the gradient by up to a quarter, or by 0.04 × 10²¹ V/m² where it is small."]}, "run_times": {"this_property": ["r²SCAN single point with electric field gradients (8 atoms, 2,340 k-points): 4.9 min on 4 vCPUs (Intel Xeon).", "r²SCAN single point with electric field gradients on a coarser k-mesh as a check (8 atoms, 1,296 k-points): 2.2 min on 4 vCPUs (Intel Xeon).", "r²SCAN single point (8 atoms, 560 k-points): 34 s on 4 vCPUs (AMD EPYC).", "Together these used 31 vCPU-minutes."]}}